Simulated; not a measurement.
{"material": "amorphous SiO₂/largely crystalline HfO₂ with an oxide layer of 75% Sn and 25% Na", "family": "dipole layers between amorphous silica and largely crystalline hafnia", "design": {"dopant": "Na", "codopant": "Sn", "share": 75}, "added_cations_1e14_per_cm2": {"Na": 1.81, "Sn": 5.44}, "method": "Learned potentials made this structure. NEP89 quenched the two films, and PET-MAD relaxed them, and then, with every mass set to 25 u, melted the middle of the stack at 5000 K, held it at 3200 K for 4.5 ps, cooled it to 1400 K in 9 ps and then to 100 K, and relaxed it. r²SCAN at 500 eV (PAW, Γ point, dipole correction) then relaxed it for up to 12 steps, towards 0.12 eV/Å. Atoms tagged 0 stayed where the potentials put them, and those tagged 2 moved as one body. The undoped stacks' and crystalline oxides' values were calculated beforehand in the DFT code, with the same PAW files. A threshold shift is the vacuum step of a blank, which is the same stack with a layer of HfO₂, less this stack's.", "check_against_measurements": "This method missed its check: for six elements, differences between mean shifts were 0.32 V off, where 0.25 was allowed and predicting no change gives 0.44. That supports a large change's direction, and not its size. The other quantities are unchecked. No measured shift was compared for Na. No measured shift was compared for Sn.", "limits": "There is no silicon channel, gate metal or fixed charge, and the layer was put at the interface by hand. The potentials have no explicit long-range electrostatics. PET-MAD's energies favour large dipoles more than r²SCAN's do, so it probably exaggerates differences between layers. The slab's free faces can set its gap. The melt's height is fixed by an assumed volume for each oxide, which the added thickness mostly repeats.", "note": "This is one small glass. Its step scatters from glass to glass by 0.6 to 1.2 V, depending on the layer, so only the mean of many is a prediction. A state's shares are as the DFT code divides it among the atoms, and another division would give other shares.", "zero_of_the_shifts": "The blank only adds HfO₂ to HfO₂, which should shift nothing, yet its vacuum step lies 0.26 ± 0.05 V from that of the stack with no layer, for an unknown cause. So the zero of these shifts is unsure by about that much, and those from the blank were mostly more negative than the measured ones.", "threshold_shift_of_all_cells_V": {"mean": -0.454, "standard_error": 0.077, "cells": 123, "mean_from_the_stack_with_no_layer": -0.196}, "r2SCAN": {"vacuum_step_hafnia_less_silica_eV": -1.638, "slab_gap_eV": 2.036, "highest_filled_state_shares": {"O": 0.95, "Si": 0.05, "Hf": 0.0, "Sn": 0.0, "Na": 0.0}, "lowest_empty_state_shares": {"O": 0.55, "Si": 0.01, "Hf": 0.04, "Sn": 0.4, "Na": 0.0}, "threshold_shift_V": 0.114, "largest_force_left_eV_per_angstrom": 0.191, "dopants": {"Na": {"effective_coordination_number": 3.81, "oxygen_bond_angstrom": 2.43, "share_of_its_oxygens_on_Si": 0.75, "share_of_its_oxygens_on_Hf": 0.38}, "Sn": {"effective_coordination_number": 5.06, "oxygen_bond_angstrom": 2.043, "share_of_its_oxygens_on_Si": 0.41, "share_of_its_oxygens_on_Hf": 0.64}}, "Si_O_Si_bridges": 43, "oxygens_on_one_Si": 11, "O_O_bonds": 0}, "structure_from_the_learned_potentials": {"cell_angstrom": [10.5, 10.5, 29.0], "elements": "O Si Si O O O Si O O O O Si O Si Si O Si Si O O O Si Si O O O O O O O O O Si O O O Si Si O O O Si O O O O Si O Si O Si O O O O Si O O Si Si O O Si Si O O Si O Si O O O Hf O O Hf O O Hf O O O Hf Hf Hf O O Hf O O Hf O O Hf O O O Hf O O O O O O Hf Hf O O O O O O O O O O O Hf Hf O O O O O O Hf Hf O O Hf O O Hf Hf Hf O O O O Hf O Hf Hf Hf O O O O Sn Na O O Sn Sn O O Sn O Sn Sn O O Na O O", "tags": "110111100111101011111011101101111001010000000011000001100111110010010000122122112221122122111222111111122111211212221221112122122211222221111221111111111111111111111", "positions_angstrom": [[1.525, 2.492, 9.424], [1.726, 7.956, 9.332], [0.545, 3.571, 8.791], [0.599, 2.463, 11.836], [0.039, 4.627, 9.926], [8.471, 3.286, 12.011], [4.685, 2.045, 11.493], [4.433, 6.752, 5.204], [5.133, 9.379, 5.7], [6.632, 5.348, 12.231], [4.869, 5.516, 9.436], [10.08, 6.096, 10.505], [9.629, 9.692, 10.661], [8.955, 9.348, 6.84], [3.512, 9.902, 11.17], [5.259, 4.156, 5.26], [8.336, 9.101, 16.216], [6.473, 5.675, 13.83], [8.968, 8.59, 12.956], [5.203, 1.72, 9.963], [5.634, 4.498, 14.573], [8.358, 6.497, 8.094], [9.855, 9.784, 12.292], [5.9, 2.896, 12.129], [3.283, 2.92, 11.437], [4.256, 7.725, 7.641], [8.72, 6.461, 9.664], [1.616, 6.282, 17.937], [6.817, 6.023, 8.018], [1.826, 0.156, 15.109], [5.938, 7.165, 14.138], [4.956, 9.665, 10.304], [5.736, 0.281, 9.436], [9.848, 2.943, 7.816], [9.446, 10.3, 8.054], [8.691, 7.645, 15.571], [4.066, 5.213, 5.638], [1.942, 2.117, 10.947], [5.896, 3.523, 7.67], [5.955, 1.586, 5.744], [10.474, 4.151, 5.527], [6.244, 3.152, 6.124], [1.408, 8.662, 7.877], [2.59, 8.597, 5.637], [10.284, 9.016, 5.915], [8.441, 7.936, 7.414], [7.017, 3.919, 11.557], [9.288, 1.66, 10.086], [6.064, 0.06, 6.358], [7.864, 3.404, 5.938], [1.165, 8.214, 6.344], [2.559, 4.74, 5.19], [1.379, 4.453, 7.693], [7.323, 0.011, 9.64], [0.867, 9.696, 12.746], [1.242, 4.994, 6.142], [0.971, 6.608, 6.173], [2.474, 6.526, 9.125], [9.518, 2.095, 11.641], [8.937, 0.151, 9.563], [2.661, 8.889, 10.154], [7.0, 4.095, 9.949], [9.262, 3.897, 6.602], [3.867, 6.323, 8.431], [0.463, 7.396, 10.153], [5.434, 0.229, 7.858], [4.122, 8.143, 6.043], [9.931, 5.964, 12.096], [6.134, 4.733, 8.731], [9.126, 5.378, 7.244], [7.634, 10.082, 6.201], [3.843, 5.244, 7.237], [0.608, 2.273, 18.505], [5.534, 7.686, 21.993], [5.533, 10.409, 21.8], [1.768, 6.379, 15.924], [9.034, 7.685, 21.992], [7.286, 5.199, 23.754], [0.064, 7.639, 18.376], [6.512, 6.101, 16.808], [9.036, 10.408, 21.8], [0.283, 2.758, 23.804], [9.034, 3.906, 23.381], [8.776, 5.163, 19.727], [5.115, 0.598, 16.216], [3.783, 5.2, 23.755], [9.032, 2.434, 21.992], [0.425, 10.468, 16.506], [3.783, 8.008, 23.807], [7.284, 2.758, 23.81], [7.806, 2.519, 18.136], [7.16, 9.319, 19.766], [4.212, 9.329, 15.297], [9.035, 9.155, 23.383], [0.284, 8.007, 23.806], [0.285, 10.45, 23.757], [9.02, 9.015, 17.733], [2.213, 5.323, 19.614], [2.009, 3.492, 19.116], [1.383, 7.456, 14.2], [5.301, 7.842, 18.183], [8.066, 5.571, 14.248], [0.282, 6.213, 20.104], [0.283, 5.2, 23.755], [2.035, 3.905, 23.381], [5.168, 9.667, 19.654], [4.382, 4.692, 18.0], [0.623, 2.094, 16.377], [7.284, 10.448, 23.757], [3.764, 0.805, 20.234], [2.378, 4.446, 15.638], [9.036, 5.159, 21.797], [9.15, 6.222, 18.038], [2.035, 10.408, 21.8], [5.535, 5.16, 21.799], [5.535, 2.434, 21.994], [7.272, 6.466, 20.184], [5.535, 3.906, 23.382], [7.284, 6.57, 22.281], [9.58, 3.469, 19.054], [10.372, 5.738, 15.363], [0.362, 1.154, 20.202], [2.035, 2.434, 21.992], [4.777, 0.096, 17.973], [3.784, 2.758, 23.807], [3.784, 1.319, 22.283], [5.663, 5.982, 18.93], [7.285, 8.007, 23.809], [2.033, 5.159, 21.798], [2.034, 9.155, 23.382], [3.801, 6.514, 15.86], [1.658, 0.477, 18.04], [0.283, 6.57, 22.28], [5.535, 9.156, 23.383], [0.283, 1.319, 22.282], [2.034, 7.686, 21.99], [3.784, 10.449, 23.758], [9.354, 1.041, 17.983], [6.721, 1.622, 16.678], [8.833, 10.295, 19.628], [3.938, 6.139, 20.135], [7.283, 1.32, 22.283], [3.784, 6.57, 22.28], [2.12, 10.178, 19.806], [6.724, 9.357, 16.108], [3.592, 8.848, 12.453], [4.434, 0.646, 12.24], [0.98, 8.424, 16.737], [9.754, 6.956, 13.811], [8.503, 1.971, 14.977], [8.438, 3.649, 16.542], [7.082, 4.272, 18.943], [4.355, 4.38, 16.077], [2.428, 9.174, 13.962], [9.18, 10.256, 15.463], [0.216, 9.065, 19.721], [8.43, 5.574, 16.257], [9.213, 0.814, 12.625], [1.985, 2.468, 14.832], [5.374, 7.755, 16.086], [2.358, 0.583, 10.919], [3.409, 8.73, 19.81], [5.92, 8.61, 12.376], [7.594, 1.425, 19.956], [4.013, 2.3, 15.794]]}, "structure_after_r2SCAN": {"cell_angstrom": [10.5, 10.5, 29.0], "elements": "O Si Si O O O Si O O O O Si O Si Si O Si Si O O O Si Si O O O O O O O O O Si O O O Si Si O O O Si O O O O Si O Si O Si O O O O Si O O Si Si O O Si Si O O Si O Si O O O Hf O O Hf O O Hf O O O Hf Hf Hf O O Hf O O Hf O O Hf O O O Hf O O O O O O Hf Hf O O O O O O O O O O O Hf Hf O O O O O O Hf Hf O O Hf O O Hf Hf Hf O O O O Hf O Hf Hf Hf O O O O Sn Na O O Sn Sn O O Sn O Sn Sn O O Na O O", "tags": "110111100111101011111011101101111001010000000011000001100111110010010000122122112221122122111222111111122111211212221221112122122211222221111221111111111111111111111", "positions_angstrom": [[1.522, 2.523, 9.501], [1.731, 7.97, 9.33], [0.545, 3.571, 8.791], [0.594, 2.452, 11.963], [0.04, 4.63, 9.932], [8.478, 3.314, 12.004], [4.668, 2.039, 11.52], [4.433, 6.752, 5.204], [5.133, 9.379, 5.7], [6.542, 5.35, 12.081], [4.87, 5.507, 9.441], [10.08, 6.104, 10.48], [9.513, 9.668, 10.651], [8.955, 9.348, 6.84], [3.482, 9.92, 11.182], [5.259, 4.156, 5.26], [8.094, 9.025, 16.073], [6.299, 5.642, 13.662], [8.782, 8.584, 12.922], [5.079, 1.725, 9.962], [5.416, 4.421, 14.295], [8.358, 6.497, 8.094], [9.694, 9.775, 12.27], [5.945, 2.847, 12.092], [3.265, 2.921, 11.553], [4.256, 7.725, 7.641], [8.72, 6.476, 9.665], [1.336, 6.218, 17.808], [6.817, 6.023, 8.018], [1.583, 0.333, 15.038], [5.74, 7.113, 14.034], [4.949, 9.69, 10.336], [5.697, 0.315, 9.434], [9.848, 2.943, 7.816], [9.446, 10.3, 8.054], [8.45, 7.564, 15.471], [4.066, 5.213, 5.638], [1.923, 2.143, 11.019], [5.896, 3.523, 7.67], [5.955, 1.586, 5.744], [10.474, 4.151, 5.527], [6.244, 3.152, 6.124], [1.408, 8.662, 7.877], [2.59, 8.597, 5.637], [10.284, 9.016, 5.915], [8.441, 7.936, 7.414], [7.022, 3.9, 11.495], [9.365, 1.661, 10.102], [6.064, 0.06, 6.358], [7.864, 3.404, 5.938], [1.165, 8.214, 6.344], [2.559, 4.74, 5.19], [1.379, 4.453, 7.693], [7.296, 0.146, 9.651], [0.697, 9.681, 12.766], [1.242, 4.994, 6.142], [0.971, 6.608, 6.173], [2.49, 6.543, 9.155], [9.514, 2.106, 11.656], [8.912, 0.184, 9.543], [2.639, 8.952, 10.132], [7.036, 4.045, 9.898], [9.262, 3.897, 6.602], [3.867, 6.323, 8.431], [0.478, 7.407, 10.179], [5.434, 0.229, 7.858], [4.122, 8.143, 6.043], [9.885, 5.952, 12.076], [6.134, 4.733, 8.731], [9.126, 5.378, 7.244], [7.634, 10.082, 6.201], [3.843, 5.244, 7.237], [0.294, 2.232, 18.535], [5.231, 7.603, 21.907], [5.23, 10.326, 21.714], [1.537, 6.282, 15.808], [8.73, 7.603, 21.906], [6.982, 5.117, 23.668], [-0.221, 7.559, 18.256], [6.184, 5.872, 16.592], [8.733, 10.326, 21.714], [-0.02, 2.676, 23.718], [8.73, 3.824, 23.295], [8.466, 5.121, 19.646], [5.036, 0.424, 16.149], [3.48, 5.117, 23.669], [8.728, 2.352, 21.906], [0.079, 10.394, 16.531], [3.48, 7.925, 23.72], [6.98, 2.675, 23.724], [7.55, 2.456, 18.039], [6.892, 9.204, 19.686], [3.902, 9.234, 15.3], [8.732, 9.073, 23.297], [-0.019, 7.925, 23.72], [-0.019, 10.368, 23.671], [8.754, 8.967, 17.595], [1.87, 5.283, 19.556], [1.722, 3.483, 18.962], [1.193, 7.473, 14.196], [5.069, 7.668, 18.03], [7.875, 5.515, 14.14], [-0.043, 6.168, 19.987], [-0.021, 5.118, 23.669], [1.731, 3.823, 23.295], [4.902, 9.617, 19.639], [4.141, 4.514, 17.833], [0.275, 2.165, 16.346], [6.98, 10.366, 23.671], [3.487, 0.73, 20.123], [2.281, 4.254, 15.351], [8.732, 5.077, 21.711], [8.832, 6.168, 17.927], [1.731, 10.326, 21.714], [5.231, 5.077, 21.712], [5.231, 2.352, 21.908], [6.951, 6.369, 20.079], [5.231, 3.824, 23.295], [6.98, 6.488, 22.195], [9.259, 3.4, 19.0], [10.169, 5.671, 15.298], [0.076, 1.074, 20.127], [1.731, 2.352, 21.906], [4.679, 0.044, 17.915], [3.481, 2.676, 23.721], [3.48, 1.237, 22.197], [5.344, 5.835, 18.859], [6.981, 7.925, 23.722], [1.73, 5.077, 21.712], [1.731, 9.073, 23.296], [3.56, 6.39, 15.702], [1.432, 0.511, 17.932], [-0.02, 6.487, 22.194], [5.231, 9.074, 23.297], [-0.021, 1.237, 22.196], [1.73, 7.604, 21.904], [3.48, 10.367, 23.672], [9.156, 0.946, 17.872], [6.584, 1.516, 16.524], [8.532, 10.195, 19.563], [3.624, 6.038, 20.001], [6.98, 1.238, 22.197], [3.48, 6.488, 22.194], [1.854, 10.116, 19.714], [6.478, 9.263, 15.959], [3.485, 8.881, 12.478], [4.449, 0.648, 12.295], [0.722, 8.425, 16.648], [9.553, 6.922, 13.736], [8.218, 1.95, 14.771], [8.202, 3.566, 16.436], [6.794, 4.186, 18.821], [4.34, 4.441, 15.916], [2.244, 9.19, 13.927], [8.937, 10.199, 15.348], [-0.05, 9.009, 19.562], [8.184, 5.476, 16.144], [9.112, 0.822, 12.613], [1.981, 2.292, 15.45], [5.128, 7.64, 15.972], [2.313, 0.6, 11.038], [3.142, 8.675, 19.651], [5.885, 8.652, 12.301], [7.318, 1.327, 19.806], [3.932, 2.191, 15.708]]}, "run_times": ["melt and quench of 2 cells with the learned potential PET-MAD, 64 runs (165 atoms): 2,116 to 9,102 s each on 4 vCPUs (AMD EPYC, Intel Xeon).", "r²SCAN relaxation, 128 runs (165 atoms): 138 to 1,027 s each on 16 vCPUs (AMD EPYC, Intel Xeon).", "HSE06 single point, 4 runs (165 atoms): 750 to 912 s each on 16 vCPUs (Intel Xeon)."]}